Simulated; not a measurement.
{"formula": "Hf5Ru4Pd", "space_group": "P4/mmm", "property": "optical response and colour of a metal", "method": {"name": "r²SCAN", "program": "dft", "known_error": "In our tests on 21 metals, its reflectance near 633 nm missed the measured one by 4 percentage points in the median, but by 19 to 28 in copper, TiN and AuAl₂, and in an earlier test by 38 in VN."}, "notes": ["The spectrum is that of independent particles, without local fields or spin–orbit coupling. The free electrons' damping isn't calculated, but taken as 0.1 eV. The transitions between bands are smeared by 0.1 eV, and their lifetimes, which would smooth peaks and dips, are left out.", "A reflectance is a flat surface's at normal incidence, and the colour is that of its mirror reflection in daylight. They and ε are means over polarisations. The film is free-standing and has that mean ε, and the sunlight is AM1.5G. The sphere is far smaller than the wavelength, and a value for a range is a mean over photon energy. The dip is the lowest clear local minimum from 390 to 750 nm, and its place is only rough.", "The lowest plasmon is taken as the first energy at which ε₁ rises through zero with an ε₂ under 2, or under 5 if that zero is sharp. The strongest peak of energy loss can lie far higher. Over 8 eV ε₁ often grazes zero, so the plasmon can be many eV wide, and another zero could have counted. Its energy hasn't been tested against measurement."], "values": {"unscreened_plasma_energy_of_free_electrons_eV": 4.05, "least_unscreened_plasma_energy_over_polarisations_eV": 3.97, "polarisation_of_plasmon_and_onset": "none, as they are those of the mean ε", "lowest_plasmon_eV": 12.7, "interband_onset_eV": null, "reflectance_percent": {"450 nm": 43, "550 nm": 47, "633 nm": 49, "650 nm": 50}, "permittivity_at_633_nm": {"ε1": 5.0, "ε2": 19}, "dip_in_reflectance": {"wavelength_nm": 440, "reflectance_percent": 42}, "interband_ε2": {"0.5 eV": 62, "0.75 eV": 31, "1 eV": 36, "1.25 eV": 28, "1.5 eV": 19, "2 eV": 18, "3 eV": 14, "5 eV": 13}, "colour_CIELAB": {"L*": 74, "a*": 1, "b*": 4, "C*": 4}, "sunlight_absorbed_by_an_opaque_piece_percent": 46, "daylight_through_a_10_nm_film_percent": 26, "width_of_hyperbolic_range_eV": 0.0, "absorption_of_a_small_sphere_in_water_um2_per_um3": {"400 to 700 nm": 13, "700 to 1350 nm": 5.6}, "mean_interband_ε2_from_800_to_2500_nm": 32}, "structure": {"cell": {"a": 3.209, "c": 16.645}, "sites": [["Hf", "1a", 0, 0, 0], ["Hf", "2g", 0, 0, 0.1955], ["Hf", "2g", 0, 0, 0.3923], ["Ru", "2h", 0.5, 0.5, 0.0978], ["Ru", "2h", 0.5, 0.5, 0.2945], ["Pd", "1d", 0.5, 0.5, 0.5]], "relaxed_in": "r²SCAN", "starting_structure": "a calculated one from the Alexandria database"}, "ground_state": {"method": "r²SCAN", "program": "dft", "energy_above_hull_meV_per_atom": 32, "magnetic_order": "none"}, "notes_on_the_results": {"notes": ["The free electrons' plasma energy is 4.05 eV (4.0 across c and 4.2 along c). The mean ε₁ first rises through zero at 1.55 eV, but with an ε₂ of 18 that is too damped to count as a plasmon. The lowest zero that is sharp, or has little loss, is the plasmon at 12.70 eV.", "Up to 8 eV, the mean ε₂ of the transitions between bands has local peaks of 19 at 4.3 eV and 12 at 6.5 eV. It is already over 1 at 0.3 eV, the lowest energy that is looked at, so no onset is given. A clear window, in which it stays under 1 just above the plasmon, is looked for only where the plasmon lies under 5 eV.", "At 633 nm, by axis, ε is 7.7 + 22i across c and −0.30 + 11i along c. Depending on the polarisation, it reflects 51% across c and 45% along c, a contrast of 7 points by the unrounded values.", "The absorption of a small sphere of it in water has no strong, clear peak between 0.5 and 5 eV, but rises to 41 μm² per μm³ by 5 eV. The sphere's plasmon needs ε₁ near −3.5 and a small ε₂.", "From 1.28 eV to 1.97 eV, ε₁ is negative for one polarisation and positive for another, and that is the widest of several such stretches. But to count as hyperbolic it has to be larger in size than ε₂ in both, and no such range is 0.05 eV wide. Within that stretch it comes nearest at 1.73 eV, where ε is 9.0 + 20i across c and −6.0 + 13i along c."]}, "run_times": {"this_property": ["r²SCAN single point with independent-particle optics (10 atoms, 392 k-points, 209 bands, k·p interpolation between the k-points): 3.5 min on 4 vCPUs (AMD EPYC)."]}}